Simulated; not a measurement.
{"formula": "KCo(CO3)(PO4)", "space_group": "P-1", "property": "electric field gradients and quadrupole couplings", "method": {"name": "r²SCAN+U (U = 2.3 eV on Co)", "program": "dft", "known_error": "In our tests on 74 crystals, none a known magnet or with a U, 83 quadrupole couplings lay typically 10% from the measured ones, but small ones can be far off, and in four salts with nearly degenerate d orbitals Fe's Mössbauer splittings were mostly 1.6 to 3 times too large."}, "notes": ["The gradients are for atoms at rest. Vzz is the tensor's principal value of largest size. A coupling is the size of eQVzz/h, for the isotope's tabulated quadrupole moment Q (Stone, IAEA, INDC(NDS)-0833, 2021). A site's number counts its element's sites in the structure's order.", "The gradients are those of the magnetic state, whose order, uneven filling of the orbitals or slight distortion can give a site a gradient or an asymmetry that the structure's symmetry forbids. Where it makes a site's atoms differ, the largest is given. An NQR line leaves out the hyperfine field of that order, which would split it.", "The remaining notes are on the crystal's structure and ground state.", "In our tests on oxides, the gap in r²SCAN with a U missed measured ones by 0.5 eV on average, and was about as often too wide as too narrow.", "r²SCAN+U can choose the wrong magnetic order, or give one to a crystal that really has none.", "With a U, an order of the d orbitals can distort a crystal far more than it really does."], "caution": "Some of these results are doubtful; see the notes after them.", "structure": {"cell": {"a": 4.833, "b": 5.934, "c": 9.511, "alpha": 86.27, "beta": 80.69, "gamma": 86.59}, "sites": [["K", "2i", 0.1108, 0.2762, 0.3238], ["Co", "2i", 0.2695, 0.256, 0.8464], ["C", "2i", 0.4651, 0.2388, 0.6073], ["P", "2i", 0.3057, 0.7425, 0.9398], ["O", "2i", 0.1051, 0.6754, 0.0743], ["O", "2i", 0.1986, 0.2835, 0.654], ["O", "2i", 0.1996, 0.9498, 0.8537], ["O", "2i", 0.3362, 0.5605, 0.8258], ["O", "2i", 0.3997, 0.226, 0.0261], ["O", "2i", 0.4027, 0.805, 0.2824], ["O", "2i", 0.4245, 0.7617, 0.5177]], "relaxed_in": "r²SCAN+U (U = 2.3 eV on Co)", "starting_structure": "a calculated one from the Materials Project"}, "values": {"sites": {"K": {"Vzz_1e21_V_per_m2": -1.61, "asymmetry": 0.52, "isotope": "39K", "quadrupole_coupling_size_MHz": 2.35, "highest_NQR_line_MHz": 1.23}, "Co": {"Vzz_1e21_V_per_m2": -13.2, "asymmetry": 0.69, "Vzz_axis": "at 82° to its shortest bond (to O)", "isotope": "59Co", "quadrupole_coupling_size_MHz": 134, "highest_NQR_line_MHz": 27.4}, "C": {"Vzz_1e21_V_per_m2": 2.53, "asymmetry": 0.69}, "P": {"Vzz_1e21_V_per_m2": -1.01, "asymmetry": 0.85}, "O1": {"Vzz_1e21_V_per_m2": 11.0, "asymmetry": 0.44, "isotope": "17O", "quadrupole_coupling_size_MHz": 6.79, "highest_NQR_line_MHz": 1.97}, "O2": {"Vzz_1e21_V_per_m2": -10.2, "asymmetry": 0.71, "isotope": "17O", "quadrupole_coupling_size_MHz": 6.33, "highest_NQR_line_MHz": 1.76}, "O3": {"Vzz_1e21_V_per_m2": 11.3, "asymmetry": 0.63, "isotope": "17O", "quadrupole_coupling_size_MHz": 6.98, "highest_NQR_line_MHz": 1.96}, "O4": {"Vzz_1e21_V_per_m2": 11.2, "asymmetry": 0.43, "isotope": "17O", "quadrupole_coupling_size_MHz": 6.93, "highest_NQR_line_MHz": 2.01}, "O5": {"Vzz_1e21_V_per_m2": 10.7, "asymmetry": 0.71, "isotope": "17O", "quadrupole_coupling_size_MHz": 6.65, "highest_NQR_line_MHz": 1.84}, "O6": {"Vzz_1e21_V_per_m2": -10.5, "asymmetry": 0.76, "isotope": "17O", "quadrupole_coupling_size_MHz": 6.49, "highest_NQR_line_MHz": 1.79}, "O7": {"Vzz_1e21_V_per_m2": 8.93, "asymmetry": 0.99, "isotope": "17O", "quadrupole_coupling_size_MHz": 5.53, "highest_NQR_line_MHz": 1.47}}}, "ground_state": {"method": "r²SCAN+U", "program": "dft", "energy_above_hull_meV_per_atom": 55, "magnetic_order": "ferromagnetic", "kind_of_order_is_decided_in_this_method": false}, "notes_on_the_results": {"notes": ["By Löwdin's projections, Co's d orbitals hold 7.02 electrons, and dxy + dx²−y² − (dxz + dyz)/2 − dz² is −0.46, with z along the axis of Vzz. These counts move charge from anions to cations, so they compare only between sites with like neighbours, and to about 0.03 electron. A positive imbalance makes Vzz more positive, but uneven p orbitals, which aren't counted, often outweigh it.", "Where the asymmetry is near 1, Vzz's sign and axis say little.", "The remaining notes are on the crystal's structure and ground state.", "The crystal's relaxation began in space group P2_1 with 22 atoms in the primitive cell, and didn't keep that symmetry.", "The magnetic order is undecided, since the lowest states are too close to rank with confidence.", "The gap depends on the order: in r²SCAN+U and on the same k-points, another state, with opposed spins and no net moment, has a gap that is 0.36 eV wider.", "The electrons with a U may settle in several states, and this is the lowest that a search found in this cell."]}, "run_times": {"this_property": ["r²SCAN+U single point with electric field gradients (44 atoms, 72 k-points, spin-polarised): 3.4 min on 16 vCPUs (Intel Xeon).", "r²SCAN+U single point (44 atoms, 72 k-points, spin-polarised): 5.4 min on 16 vCPUs (Intel Xeon).", "Together these used 2.4 vCPU-hours."]}}